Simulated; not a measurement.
{"material": "amorphous SiO₂/largely crystalline HfO₂ with an oxide layer of 75% Ba and 25% Ca", "family": "dipole layers between amorphous silica and largely crystalline hafnia", "design": {"dopant": "Ca", "codopant": "Ba", "share": 75}, "added_cations_1e14_per_cm2": {"Ba": 5.44, "Ca": 1.81}, "method": "Learned potentials made this structure. NEP89 quenched the two films, and PET-MAD relaxed them, and then, with every mass set to 25 u, melted the middle of the stack at 5000 K, held it at 3200 K for 4.5 ps, cooled it to 1400 K in 9 ps and then to 100 K, and relaxed it. r²SCAN at 500 eV (PAW, Γ point, dipole correction) then relaxed it for up to 12 steps, towards 0.12 eV/Å. Atoms tagged 0 stayed where the potentials put them, and those tagged 2 moved as one body. The undoped stacks' and crystalline oxides' values were calculated beforehand in the DFT code, with the same PAW files. A threshold shift is the vacuum step of a blank, which is the same stack with a layer of HfO₂, less this stack's.", "check_against_measurements": "This method missed its check: for six elements, differences between mean shifts were 0.32 V off, where 0.25 was allowed and predicting no change gives 0.44. That supports a large change's direction, and not its size. The other quantities are unchecked. No measured shift was compared for Ba. No measured shift was compared for Ca.", "limits": "There is no silicon channel, gate metal or fixed charge, and the layer was put at the interface by hand. The potentials have no explicit long-range electrostatics. PET-MAD's energies favour large dipoles more than r²SCAN's do, so it probably exaggerates differences between layers. The slab's free faces can set its gap. The melt's height is fixed by an assumed volume for each oxide, which the added thickness mostly repeats.", "note": "This is one small glass. Its step scatters from glass to glass by 0.6 to 1.2 V, depending on the layer, so only the mean of many is a prediction. A state's shares are as the DFT code divides it among the atoms, and another division would give other shares.", "zero_of_the_shifts": "The blank only adds HfO₂ to HfO₂, which should shift nothing, yet its vacuum step lies 0.26 ± 0.05 V from that of the stack with no layer, for an unknown cause. So the zero of these shifts is unsure by about that much, and those from the blank were mostly more negative than the measured ones.", "threshold_shift_of_all_cells_V": {"mean": -1.33, "standard_error": 0.085, "cells": 128, "mean_from_the_stack_with_no_layer": -1.065}, "r2SCAN": {"vacuum_step_hafnia_less_silica_eV": 0.055, "slab_gap_eV": 3.437, "highest_filled_state_shares": {"Si": 0.0, "O": 0.94, "Hf": 0.06, "Ba": 0.0, "Ca": 0.0}, "lowest_empty_state_shares": {"Si": 0.0, "O": 0.46, "Hf": 0.53, "Ba": 0.01, "Ca": 0.0}, "threshold_shift_V": -1.215, "largest_force_left_eV_per_angstrom": 0.094, "dopants": {"Ba": {"effective_coordination_number": 6.12, "oxygen_bond_angstrom": 2.71, "share_of_its_oxygens_on_Si": 0.34, "share_of_its_oxygens_on_Hf": 0.88}, "Ca": {"effective_coordination_number": 5.91, "oxygen_bond_angstrom": 2.394, "share_of_its_oxygens_on_Si": 0.46, "share_of_its_oxygens_on_Hf": 0.77}}, "Si_O_Si_bridges": 41, "oxygens_on_one_Si": 13, "O_O_bonds": 0}, "structure_from_the_learned_potentials": {"cell_angstrom": [10.5, 10.5, 30.0], "elements": "Si Si O O Si O Si O Si Si O O O O O O Si O O Si O O Si O O O O O Si O O O O Si O O Si Si O O Si O Si Si O O Si Si O O O O O O Si O O O O O O O Si O O Si O Si Si O O Si O O O O O O Hf O Hf O O O Hf O O O O O O O Hf O O Hf O O O Hf O Hf Hf Hf Hf O Hf O Hf Hf O Hf O O O O O Hf O O Hf Hf O O Hf Hf O O O O O O O O O Hf Hf O O O Hf O Hf Hf O O Ba O O O O O Ba Ba Ca Ba O Ba Ca Ba", "tags": "0101000011100001110111100100111111100110000111000101011000111001111011102221111221112111112212221111212212212112212121122121211112111222112111121111111111111111", "positions_angstrom": [[4.026, 0.804, 6.296], [8.803, 4.546, 10.516], [7.85, 9.579, 5.45], [8.008, 5.9, 10.06], [6.425, 9.243, 6.207], [7.815, 1.216, 8.664], [9.622, 6.257, 6.125], [5.628, 2.714, 8.943], [4.846, 7.682, 11.015], [2.538, 2.513, 10.831], [1.47, 5.645, 12.282], [0.784, 2.546, 5.605], [5.471, 4.987, 5.656], [0.204, 5.222, 5.425], [9.85, 6.064, 7.744], [5.846, 7.555, 9.745], [6.904, 2.084, 9.723], [1.981, 9.904, 9.672], [6.724, 6.075, 7.717], [6.596, 6.182, 9.311], [10.121, 4.338, 9.636], [3.453, 3.791, 10.331], [8.949, 6.656, 15.124], [9.876, 7.841, 5.778], [8.093, 5.905, 5.616], [7.938, 6.891, 13.823], [2.8, 4.302, 5.544], [1.184, 4.244, 7.618], [6.435, 7.49, 13.797], [4.951, 0.265, 13.135], [1.526, 6.108, 9.514], [1.907, 1.964, 9.452], [6.291, 1.234, 10.978], [4.642, 3.972, 9.239], [5.614, 5.051, 9.914], [3.598, 0.368, 7.829], [8.024, 10.09, 8.573], [2.023, 6.475, 11.011], [3.688, 6.498, 11.07], [4.524, 2.376, 6.14], [1.084, 0.961, 5.908], [5.212, 10.276, 5.823], [9.383, 9.387, 6.02], [8.875, 9.425, 11.562], [7.969, 6.474, 16.414], [3.628, 1.348, 11.205], [1.238, 4.073, 6.006], [2.177, 0.593, 8.618], [4.113, 4.438, 7.797], [6.875, 1.123, 14.673], [6.049, 7.687, 5.809], [4.064, 9.078, 11.036], [2.629, 0.649, 5.427], [8.278, 9.53, 10.08], [5.034, 1.453, 12.018], [6.734, 9.429, 7.81], [9.28, 9.691, 7.625], [1.032, 0.646, 7.496], [7.822, 3.255, 10.358], [1.59, 2.907, 12.071], [1.682, 8.003, 11.312], [10.432, 10.447, 5.326], [4.257, 4.004, 6.239], [8.581, 0.135, 12.526], [5.824, 7.458, 12.285], [2.455, 9.442, 11.152], [1.944, 10.156, 12.463], [0.467, 5.274, 8.638], [5.766, 10.446, 14.522], [9.669, 8.216, 12.047], [4.679, 10.382, 15.736], [6.55, 6.152, 6.123], [5.545, 9.797, 23.862], [8.011, 8.378, 22.519], [2.995, 9.92, 23.975], [2.783, 7.922, 18.454], [7.884, 2.585, 20.977], [0.336, 1.206, 22.015], [2.153, 4.193, 16.641], [0.018, 9.948, 24.018], [9.847, 1.374, 23.665], [5.51, 6.471, 14.613], [0.279, 8.202, 21.897], [2.2, 2.347, 17.16], [9.614, 4.711, 23.532], [0.72, 4.863, 17.771], [9.274, 4.577, 12.045], [6.69, 4.077, 15.844], [10.232, 8.136, 18.27], [0.312, 4.637, 21.848], [3.106, 6.578, 23.902], [8.035, 4.526, 22.348], [4.224, 1.886, 20.434], [0.61, 3.037, 23.811], [8.48, 6.403, 23.993], [6.766, 9.982, 22.292], [5.365, 3.215, 19.669], [2.681, 8.067, 15.247], [5.5, 4.864, 21.872], [10.374, 9.51, 16.713], [5.575, 1.322, 22.056], [3.557, 8.78, 16.756], [4.25, 8.26, 23.413], [1.94, 3.033, 22.286], [8.727, 1.401, 19.627], [2.763, 8.287, 21.999], [1.651, 9.984, 22.368], [2.464, 2.89, 20.24], [4.302, 1.074, 23.666], [1.579, 1.104, 18.715], [6.497, 5.152, 18.343], [9.672, 8.053, 23.57], [0.42, 6.463, 23.874], [5.429, 8.408, 21.732], [2.84, 4.825, 22.058], [7.849, 2.499, 18.298], [5.828, 1.764, 24.673], [7.137, 4.27, 20.139], [1.585, 10.068, 20.245], [8.697, 2.983, 24.374], [6.976, 6.352, 22.475], [0.337, 4.478, 19.724], [8.086, 0.893, 22.944], [0.097, 2.505, 19.482], [4.369, 4.961, 23.567], [5.868, 5.781, 16.579], [9.992, 7.85, 15.377], [5.212, 7.649, 17.282], [3.764, 0.792, 18.952], [3.526, 3.038, 23.736], [8.623, 10.316, 16.242], [7.065, 6.362, 20.521], [1.469, 6.313, 20.222], [5.598, 6.79, 23.849], [2.78, 1.169, 22.144], [1.733, 6.488, 22.304], [8.962, 0.679, 14.471], [3.983, 4.879, 16.804], [6.058, 4.316, 24.353], [0.254, 10.333, 14.788], [0.291, 4.099, 13.322], [7.552, 10.351, 20.276], [1.206, 8.208, 19.526], [6.887, 2.831, 23.434], [9.71, 2.515, 14.12], [9.74, 5.257, 14.752], [2.392, 1.095, 14.447], [10.179, 0.349, 18.337], [9.002, 4.871, 19.42], [5.052, 2.87, 12.753], [1.859, 10.114, 17.177], [6.495, 9.008, 14.329], [3.823, 5.022, 13.35], [7.608, 8.114, 18.799], [8.652, 4.342, 17.177], [4.292, 6.141, 19.676], [1.835, 3.982, 14.696], [7.302, 3.746, 13.537], [0.939, 8.343, 13.619], [5.616, 2.16, 17.176]]}, "structure_after_r2SCAN": {"cell_angstrom": [10.5, 10.5, 30.0], "elements": "Si Si O O Si O Si O Si Si O O O O O O Si O O Si O O Si O O O O O Si O O O O Si O O Si Si O O Si O Si Si O O Si Si O O O O O O Si O O O O O O O Si O O Si O Si Si O O Si O O O O O O Hf O Hf O O O Hf O O O O O O O Hf O O Hf O O O Hf O Hf Hf Hf Hf O Hf O Hf Hf O Hf O O O O O Hf O O Hf Hf O O Hf Hf O O O O O O O O O Hf Hf O O O Hf O Hf Hf O O Ba O O O O O Ba Ba Ca Ba O Ba Ca Ba", "tags": "0101000011100001110111100100111111100110000111000101011000111001111011102221111221112111112212221111212212212112212121122121211112111222112111121111111111111111", "positions_angstrom": [[4.026, 0.804, 6.296], [8.83, 4.542, 10.514], [7.85, 9.579, 5.45], [8.039, 5.899, 10.06], [6.425, 9.243, 6.207], [7.815, 1.216, 8.664], [9.622, 6.257, 6.125], [5.628, 2.714, 8.943], [4.894, 7.679, 10.985], [2.591, 2.497, 10.817], [1.524, 5.612, 12.247], [0.784, 2.546, 5.605], [5.471, 4.987, 5.656], [0.204, 5.222, 5.425], [9.85, 6.064, 7.744], [5.883, 7.553, 9.708], [6.915, 2.097, 9.717], [1.97, 9.9, 9.658], [6.724, 6.075, 7.717], [6.63, 6.175, 9.31], [10.14, 4.326, 9.627], [3.484, 3.796, 10.339], [9.087, 6.63, 15.04], [9.876, 7.841, 5.778], [8.093, 5.905, 5.616], [8.109, 6.899, 13.722], [2.8, 4.302, 5.544], [1.184, 4.244, 7.618], [6.582, 7.428, 13.714], [5.048, 0.164, 13.064], [1.548, 6.102, 9.495], [1.946, 1.972, 9.434], [6.345, 1.275, 11.003], [4.659, 3.978, 9.237], [5.645, 5.047, 9.909], [3.598, 0.368, 7.829], [8.024, 10.09, 8.573], [2.079, 6.451, 10.989], [3.746, 6.488, 11.054], [4.524, 2.376, 6.14], [1.084, 0.961, 5.908], [5.212, 10.276, 5.823], [9.383, 9.387, 6.02], [8.957, 9.367, 11.516], [8.111, 6.437, 16.327], [3.694, 1.338, 11.157], [1.238, 4.073, 6.006], [2.177, 0.593, 8.618], [4.113, 4.438, 7.797], [6.993, 1.034, 14.599], [6.049, 7.687, 5.809], [4.11, 9.073, 10.949], [2.629, 0.649, 5.427], [8.287, 9.518, 10.068], [5.066, 1.416, 12.025], [6.734, 9.429, 7.81], [9.28, 9.691, 7.625], [1.032, 0.646, 7.496], [7.838, 3.271, 10.321], [1.621, 2.858, 12.036], [1.76, 7.982, 11.282], [10.432, 10.447, 5.326], [4.257, 4.004, 6.239], [8.682, 0.049, 12.515], [5.9, 7.478, 12.236], [2.508, 9.426, 11.113], [2.034, 10.143, 12.429], [0.467, 5.274, 8.638], [5.879, 10.366, 14.446], [9.78, 8.154, 11.927], [4.806, 10.33, 15.663], [6.55, 6.152, 6.123], [5.917, 9.628, 23.728], [8.383, 8.209, 22.386], [3.368, 9.752, 23.842], [2.937, 7.846, 18.309], [8.115, 2.453, 20.83], [0.721, 1.05, 21.897], [2.34, 4.11, 16.551], [0.39, 9.78, 23.885], [10.219, 1.205, 23.532], [5.733, 6.325, 14.497], [0.642, 8.032, 21.756], [2.464, 2.278, 17.094], [9.986, 4.543, 23.399], [0.906, 4.776, 17.666], [9.308, 4.532, 12.035], [6.938, 4.014, 15.79], [10.432, 8.04, 18.165], [0.675, 4.48, 21.719], [3.479, 6.409, 23.769], [8.407, 4.357, 22.215], [4.548, 1.612, 20.297], [0.983, 2.868, 23.678], [8.852, 6.235, 23.86], [7.139, 9.813, 22.159], [5.655, 2.957, 19.55], [2.877, 7.958, 15.1], [5.872, 4.705, 21.708], [10.584, 9.463, 16.65], [5.947, 1.153, 21.923], [3.71, 8.704, 16.628], [4.622, 8.092, 23.28], [2.312, 2.864, 22.153], [8.979, 1.313, 19.471], [3.135, 8.118, 21.866], [2.024, 9.815, 22.235], [2.776, 2.593, 20.097], [4.674, 0.905, 23.532], [1.868, 1.005, 18.652], [6.583, 5.075, 18.29], [10.044, 7.884, 23.437], [0.792, 6.295, 23.741], [5.756, 8.256, 21.57], [3.212, 4.657, 21.925], [8.118, 2.376, 18.114], [6.2, 1.596, 24.54], [7.328, 4.15, 20.027], [1.904, 9.907, 20.125], [9.07, 2.815, 24.241], [7.348, 6.184, 22.342], [0.533, 4.384, 19.61], [8.458, 0.725, 22.811], [0.361, 2.407, 19.398], [4.742, 4.792, 23.434], [6.043, 5.696, 16.499], [10.14, 7.811, 15.304], [5.378, 7.573, 17.176], [4.078, 0.559, 18.784], [3.898, 2.869, 23.603], [8.814, 10.286, 16.239], [7.415, 6.273, 20.4], [1.757, 6.169, 20.09], [5.971, 6.621, 23.716], [3.152, 1.0, 22.011], [2.106, 6.319, 22.171], [9.093, 0.624, 14.452], [4.173, 4.793, 16.491], [6.43, 4.148, 24.22], [0.386, 10.282, 14.708], [0.357, 4.045, 13.287], [7.853, 10.212, 20.141], [1.388, 8.066, 19.442], [7.259, 2.662, 23.301], [9.786, 2.471, 14.099], [9.865, 5.226, 14.696], [2.532, 1.066, 14.448], [10.475, 0.238, 18.292], [9.207, 4.741, 19.286], [5.019, 2.782, 12.853], [2.078, 10.071, 16.99], [6.601, 8.923, 14.309], [3.873, 5.036, 13.375], [7.842, 8.035, 18.637], [8.89, 4.259, 17.032], [4.667, 6.444, 19.683], [1.906, 3.886, 14.643], [7.348, 3.65, 13.484], [1.062, 8.317, 13.561], [5.802, 2.092, 17.064]]}, "run_times": ["melt and quench of 2 cells with the learned potential PET-MAD, 64 runs (160 atoms): 2,040 to 4,809 s each on 4 vCPUs (AMD EPYC, Intel Xeon).", "r²SCAN relaxation, 128 runs (160 atoms): 93 to 1,182 s each on 16 vCPUs (AMD EPYC, Intel Xeon).", "HSE06 single point, 4 runs (160 atoms): 399 to 710 s each on 16 vCPUs (AMD EPYC, Intel Xeon)."]}